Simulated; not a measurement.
{"step": "AlCl2* + CoCl2* → AlCl3* + CoCl*", "face": "CoAl(110)", "about": "Part of a network of reactions for the thermal atomic layer deposition of CoAl on itself. The slab was cut from the crystal at rev-vdW-DF2's lattice (a = 2.839 Å), and is 6.2 Å thick, with its lowest 50% of atoms held and Al and Co outermost. It's the face that NiAl and RhAl have lowest in rev-vdW-DF2, and its surface energy is 5% above that of CoAl's own lowest, (210), at the middle of the film's range of chemical potentials. In rev-vdW-DF2's tests of this slab with Cl, CO and an adatom, a finer k-mesh than the energies' moved an energy of adsorption by up to 0.02 eV (0.8%), a wider cell (where the site was the same) by 0.006 eV (0.3%), and more held layers by 0.04 eV (1.9%), where the percentages are of those energies' mean size. The clean slab has no moment in rev-vdW-DF2, but r²SCAN+rVV10 has a magnetic state that is 41 meV an atom lower, which isn't used.", "method": "Plane-wave PAW DFT in our DFT code. rev-vdW-DF2 made the structures and vibrations, from starts that learned potentials proposed, and r²SCAN+rVV10, optB88-vdW and RPBE are single points on those structures. optB88-vdW is close kin to rev-vdW-DF2, so their agreement shows little, and RPBE has no dispersion, so it binds large fragments too weakly. A star marks what is adsorbed. Each fragment is alone in its cell on a clean face, where a film that grows is crowded and rough. Energies are electronic, with no zero-point energy unless they say so. The slab is Al32Co32, with its lowest 32 atoms held, in a cell of 0.91 nm² by 22.5 Å, with a dipole correction. Its k-mesh is 2×2 shifted for structures and 3×3 shifted for energies, which are extrapolated from a Gaussian smearing of 0.2 eV. Each energy had a search for lower electronic states. rev-vdW-DF2's also tested for a magnet, and the other methods have spin only where it found one. Wavenumbers are with the slab held still, so by the reduced mass the stretch of a bond to one of its atoms is too low, by up to about half where that atom is much the lighter. Reactants and products are each at their lowest found, and apart, from runs that aren't among those timed here. For a metal complex that any cycle doses, a whole silane, H2, O2, O3 and N2O, that is only among the forms in which it lands from the gas. Atoms count as bonded within 1.22 times the sum of their covalent radii plus 0.1 Å, and hollows of different stacking aren't told apart.", "search": "The learned potential PET-MAD began 18 scans and 40 guesses with the bonds half made, and refined the lowest. Another learned potential climbed from 32 copies of the lowest tops. DFT tried 2 of the lowest paths, and a lower one may exist. Moves between sites and conformers are taken to be faster than the step. One calculator jumped between all these structures, which is the likely cause of any warning on its trajectory's energy.", "known_errors": ["Against 15 barriers of small molecules on Ru, Rh, Ir and NiAl, derived from measurements (three are those of functionals that match molecular beams, one of them RPBE), the mean absolute error was 0.41 eV (46% of the mean size) in rev-vdW-DF2, 0.50 (55%) in r²SCAN+rVV10, 0.35 (39%) in optB88-vdW and 0.16 (18%) in RPBE. On average rev-vdW-DF2 put the 7 from the gas 0.56 eV (77%) too low, the 5 splittings on the surface 0.29 eV (31%) too low and the 3 recombinations 0.28 eV (22%) too high. In rev-vdW-DF2, 29 differences between them of over 0.2 eV (0.87 on average) were 58% off, and 86% had the right sign. So rev-vdW-DF2 missed our pass mark (0.2 eV and 25%, with differences under 50% off and 85% right in sign). RPBE met it. Trends between faces are barely tested. No measured case had a halogen, a precursor or a large ligand, or was on Mo or a silicide.", "In all 26 whole reactions that were checked against tabulated enthalpies (of metal halides, carbonyls and RuO₄), all four methods put the way from the gaseous precursor to the film too far uphill, by a mean 1.6 to 1.9 eV a molecule (47% to 57% of the mean size). Their spread doesn't show this error, and how it's shared among the steps is unknown.", "A random 162 steps were searched again on PET-MAD alone, about three times as hard and from another seed. In rev-vdW-DF2 its top was over 0.1 eV lower (about 14% of a typical barrier) in 24, and that much higher in 11. Only 10 of the lower ones were converged saddles that lead to the products, and those were at most 0.5 eV lower.", "As a test of the program alone, VASP made r²SCAN+rVV10 single points on the same structures for 1099 steps of smaller fragments without spin. Its barriers differed from our DFT code's by a mean 0.004 eV (0.6% of their mean size), and by at most 0.03."], "outcome": "On the lowest proposed path DFT couldn't converge this step's saddle, so the barrier is only an estimate, which may be too high or too low. The top is no stationary point: DFT relaxed it with its reacting coordinates held where PET-MAD's path was highest, and with springs on any other bond within the adsorbate that was about to part. ", "reaction_energy_eV": {"rev-vdW-DF2": -0.14, "optB88-vdW": -0.25, "RPBE": -0.52, "signs": "differ"}, "in_rev-vdW-DF2": {"apart": {"AlCl2*": "Al to 2 Al and 1 Co; Cl to 1 Co", "CoCl2*": "Co to 2 Al and 2 Co; Cl to 1 Co (×2)", "AlCl3*": "Al to 2 Al and 1 Co; Cl to 1 Al; Cl to 1 Co", "CoCl*": "Co to 2 Al and 2 Co"}, "at_the_top": {"bonds_to_the_slab_Å": {"Al1–Co(s)": [2.32, 2.81], "Al1–Al(s)": [2.87, 2.89], "Co4–Co(s)": [2.31, 2.33], "Co4–Al(s)": [2.64, 2.65], "Cl5–Al(s)": [2.51], "Cl6–Al(s)": [2.41]}, "own_bonds_Å": {"Al1–Cl2": 2.19, "Al1–Cl3": 2.13, "Co4–Cl5": 2.11, "Co4–Cl6": 2.2}, "bader_charge_e": -0.58, "bader_charges_e": {"Al1": 1.95, "Cl2": -0.8, "Cl3": -0.8, "Co4": 0.34, "Cl5": -0.62, "Cl6": -0.64}, "work_function_eV": {"clean": 5.0, "with_it": 5.68}, "d_band_centre_of_the_bonded_atoms_when_clean_eV": -0.72, "moment_of_the_cell_μB": 4.02, "largest_move_of_a_slab_atom_Å": 0.18, "wavenumbers_cm-1": "14i 33 40 67 74 82 84 106 111 120 126 151 178 209 281 390 424 507", "structure_Å": "Al1 0.00 0.00 1.94; Cl2 -0.92 1.78 2.82; Cl3 1.03 -1.16 3.39; Co4 -4.66 0.35 1.71; Cl5 -3.30 -0.99 2.61; Cl6 -6.22 1.67 2.53; Al(s) -1.43 1.59 0.02; Al(s) 1.94 -0.81 -0.05; Co(s) 1.03 1.49 -0.21; Co(s) -0.51 -0.71 -0.21; Al(s) -6.38 1.60 0.13; Al(s) -2.90 -0.82 0.13; Co(s) -3.86 1.50 -0.15; Co(s) -5.45 -0.74 -0.16"}}, "doubts": ["Some of these results are doubtful; see the notes after them."], "notes_on_the_results": {"doubts": ["CoCl2* has a moment, but r²SCAN+rVV10 would make the whole slab a magnet. So that method ran without spin, and its energy includes rev-vdW-DF2's change with spin, of -0.02 eV.", "CoCl* has a moment, but r²SCAN+rVV10 would make the whole slab a magnet. So that method ran without spin, and its energy includes rev-vdW-DF2's change with spin, of -0.49 eV.", "CoCl* had the program's warning on its electronic state: lower energy magnetic state.", "The top has a moment, but r²SCAN+rVV10 would make the whole slab a magnet. So that method ran without spin, and its energy includes rev-vdW-DF2's change with spin, of -0.42 eV.", "The top had the program's warning on its electronic state: unconfirmed state."]}, "run_times": ["a search for a fragment's poses with the learned potential PET-MAD (67 atoms): 418 s on 16 vCPUs (AMD EPYC).", "a search for a step's saddles with the learned potential PET-MAD (70 atoms): 1,299 s on 16 vCPUs (AMD EPYC).", "rev-vdW-DF2 search for a saddle and its ends in our DFT code, with the learned potential PET-MAD choosing the steps (70 atoms): 2,593 s on 16 vCPUs (Intel Xeon).", "rev-vdW-DF2 relaxation of a slab in our DFT code (64 atoms): 17 s on 16 vCPUs (AMD EPYC).", "rev-vdW-DF2 single point on a slab in our DFT code, with a search for lower electronic states, 4 runs (64 to 70 atoms): 11 to 303 s each on 16 vCPUs (AMD EPYC).", "r²SCAN+rVV10 single point on a slab in our DFT code, with a search for lower electronic states, 2 runs (64 to 70 atoms): 62 to 125 s each on 16 vCPUs (AMD EPYC).", "optB88-vdW single point on a slab in our DFT code, with a search for lower electronic states, 2 runs (64 to 70 atoms): 23 to 435 s each on 16 vCPUs (AMD EPYC).", "RPBE single point on a slab in our DFT code, with a search for lower electronic states, 2 runs (64 to 70 atoms): 15 to 783 s each on 16 vCPUs (AMD EPYC).", "searches for saddles and their ends with a learned potential, and not DFT (70 atoms): 16 s on one shared H100.", "rev-vdW-DF2 force constants of an adsorbate by finite differences in our DFT code (70 atoms): 614 s on 16 vCPUs (AMD EPYC)."]}